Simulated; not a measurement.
{"formula": "YBiO3", "space_group": "Pnma", "property": "surface energy and band edges", "of": {"face": "(1 0 0)", "termination": "2 O, with O at 0.80 Å beneath it as cut"}, "method": {"name": "r²SCAN on a slab, with HSE06 for the band edges that are marked so", "program": "dft", "known_error": "In our tests on ten faces, ionisation energies were on average 0.4 eV off in HSE06 and 0.8 in r²SCAN, and up to 1.1 and 1.7 too low (MgO), and seven faces' affinities 0.3 and 0.4 eV off on average, and up to 0.9 and 1.2; the surface energy is untested."}, "notes": ["The band edges are the crystal's own, and leave out the face's states in the gap.", "The slab is bare and stoichiometric. A learned potential (PET-OMat) chose its cut and starting positions, from which r²SCAN relaxed it, with its middle held. A reconstruction may have been missed.", "The remaining notes are on the crystal's structure and ground state.", "With spin–orbit coupling a gap in r²SCAN is usually too narrow, so it needn't be nearer the real one than the gap without."], "structure": {"cell": {"a": 6.233, "b": 8.395, "c": 5.755}, "sites": [["Y", "4a", 0, 0, 0], ["Bi", "4c", 0.0302, 0.25, 0.4875], ["O", "4c", 0.4486, 0.25, 0.6484], ["O", "8d", 0.1798, 0.567, 0.6638]], "relaxed_in": "r²SCAN", "starting_structure": "a calculated one from the Alexandria database", "slab": {"atoms": 60, "thickness_A": 18.7, "surface_cell": {"a": 5.75, "b": 8.4, "gamma": 90.0}}}, "values": {"surface_energy_J_per_m2": 0.94, "ionisation_energy_eV": 5.89, "electron_affinity_eV": 2.55, "ionisation_energy_hse06_eV": 6.29, "electron_affinity_hse06_eV": 2.35, "gap_at_face_eV": 2.68, "filled_surface_states_above_valence_top_eV": 0.24, "empty_surface_states_below_conduction_bottom_eV": 0.43, "tensile_surface_stress_averaged_over_directions_N_per_m": 1.0, "outer_atoms_move_out_from_slab_middle_A": {"O": -0.23}}, "ground_state": {"method": "r²SCAN", "program": "dft", "energy_above_hull_meV_per_atom": 53, "magnetic_order": "none"}, "notes_on_the_results": {"notes": ["The cut breaks 8.3 Y–O (2.28 Å) bonds per nm², besides 12.4 Bi–O (2.77 to 3.02 Å) contacts, for the two new faces together.", "The values leave out spin–orbit coupling, which takes the crystal's gap from 3.35 to 2.95 eV, and can move both band edges.", "The remaining notes are on the crystal's structure and ground state.", "Without spin–orbit coupling, a wide gap in r²SCAN of an oxide of Bi is typically within about 10% of the measured edge of absorption."]}, "run_times": {"this_property": ["The learned potential PET-OMat, first guess at the structure, which DFT may not use (20 atoms): 9 s on 4 vCPUs (AMD EPYC).", "The learned potential PET-OMat, screening and relaxations of candidate slabs, 3 runs (at most 128 atoms): from 95 s (1 face) to 8.0 min (12 faces) on 16 vCPUs (AMD EPYC), summing to 11 min.", "r²SCAN relaxation in a fixed cell, 6 runs (cell with vacuum): from 20 s (40 atoms, 6 k-points, 7 steps) to 37 s (60 atoms, 6 k-points, 8 steps) on 16 vCPUs (AMD EPYC), summing to 2.9 min.", "r²SCAN single point, 4 runs (cell with vacuum): from 22 s (60 atoms, 12 k-points) to 37 s (60 atoms, 16 k-points) on 16 vCPUs (AMD EPYC), summing to 1.9 min.", "r²SCAN single point, 8 runs: from 12 s (20 atoms, 48 k-points) to 54 s (40 atoms, 12 k-points, cell with vacuum) on 4 vCPUs (AMD EPYC), summing to 3.8 min.", "r²SCAN single point with band energies, 3 runs (60 atoms, cell with vacuum): from 53 s (12 k-points, bands at 16 k-points) to 79 s (12 k-points, bands at 22 k-points) on 16 vCPUs (AMD EPYC), summing to 3.4 min.", "r²SCAN single point with band energies, 2 runs (20 atoms, 24 k-points, bands at 1 k-point): 10 s each on 4 vCPUs (AMD EPYC).", "HSE06 single point with band energies (20 atoms, 24 k-points, bands at 3 k-points): 18 s on 16 vCPUs (AMD EPYC).", "HSE06 single point, 3 runs (40 atoms, cell with vacuum): from 51 s (4 k-points) to 84 s (6 k-points) on 16 vCPUs (AMD EPYC), summing to 3.2 min.", "Together these used 6.5 vCPU-hours.", "These runs were for 3 cuts of its faces together."]}}